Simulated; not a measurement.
{"subject": "Segregation of Ni to the coincidence interface of Mo(110) with bcc Ta(110)", "series": ["Guests at the coincidence interface of Mo(110) with bcc Ta(110), in which the guest changes", "Ni at the interfaces of Mo (bcc), in which the other material or the faces that meet changes"], "method": "Plane-wave PAW r²SCAN, at a cutoff of 480 eV, with no spin–orbit coupling, zero-point energy or entropy. The periodic cell has 87 sites and one guest for every 0.63 nm² of the interface, 8.2 Å from its images. Its size is fixed, and its second interface, whose atoms are held, is 13.6 Å away across the Mo. The learned potential PET-MAD proposed forms at the interface from 34 starts. r²SCAN relaxed 7 of those forms, mostly the likeliest to be lowest. The perfect crystal, in a cell of 128 sites, was searched likewise. The starts had the guest both on sites and in holes, and an atom that it replaces goes to the perfect crystal. The interface has more symmetry than the whole cell, so some of the forms that were relaxed may be near copies. Only the lowest of any that match is listed. A guest beside a vacancy wasn't tried, and a large one may lie lower there. Nor was it tried on the sites of the Ta or inside that, where it may lie lower. Relaxations ran to 0.015 eV/Å, looser than the program's default, on 6 k-points with a Gaussian smearing of 0.25 eV. Each energy is a single point on 38 k-points, at a smearing of 0.15 eV, with a search for lower electronic states, extrapolated to no smearing. In those the program solves a few k-points and interpolates to the rest, which isn't its default, and the search's trials take a coarser mesh. The other cells' meshes are about as dense. The other methods are such single points on r²SCAN's lowest structures, scaled to their own volume of Mo: PBEsol (360 eV, lengths × 0.9932) and RPBE (360 eV, lengths × 1.008). Neighbours are an element's atoms up to 1.25 times as far as its nearest. A segregation energy is a form's energy less that of the guest's lowest form in the perfect crystal, so a negative one means that the interface binds it. Whether the guest would dissolve or precipitate isn't tested.", "known_errors": "In our tests on 6 cases at interfaces, twice the area moved the lowest segregation energy by 0.04 eV on average (8% of the mean size, and at most 0.11 eV), and the change in the work of separation by 0.07 eV on average (8% of the mean size, and at most 0.18 eV). Harder searches on other potentials found a form over 0.05 eV lower, in the bulk or at the interface, in none of 20 random cases, and on the faces in 4 of 20. None of those tests had a compound wire or SiO2. ", "lab_check": "Too few measurements could be compared to pass or fail our segregation energies at interfaces. Against the only one, a loosely measured enthalpy at Al's interface with Al₂O₃, r²SCAN bound the guest too weakly, by 57% of the measured size.", "clean_interface": {"method": "r²SCAN", "surface_cells_of_wire_and_partner": [9, 8], "angle_between_their_shortest_lattice_vectors_deg": 19.5, "wire_strain_percent": 0, "partner_principal_strains_percent": [1.1, 1.1], "wire_thickness_A": 13.6, "partner_thickness_A": 9.3, "wire_atoms_in_a_full_layer": 9, "wire_atoms_added_at_the_interface": 1, "wires_outer_layers": [{"atoms": 1, "spacing_from_the_partners_first_layer_A": 0.08}, {"atoms": 9, "spacing_from_the_partners_first_layer_A": 2.32}], "pairs_across_the_interface": {"Mo-Ta": {"shortest_A": 2.66, "within_3.89_A": {"pairs_per_nm2": 64.9, "mean_A": 3.0}}}, "work_of_separation_J_m2": 5.29, "parted_face": "The faces keep the interface's own arrangement or number of atoms, so they aren't both perfect.", "work_of_adhesion_against_a_perfect_face_J_m2": 5.01, "work_of_parting_one_layer_within_the_wire_J_m2": 6.02, "found_by": "learned potentials' searches over translations and the number of the wire's atoms, with the lowest forms relaxed in r²SCAN. The orientation and termination were chosen, and the interface was kept sharp."}, "doubts": ["Some of these results are doubtful; see the notes after them."], "in_the_perfect_crystal": [{"form": "in place of Mo", "r²SCAN": {"site_without_the_guest": {"neighbours": "14 Mo at a mean 2.91 Å", "Voronoi_volume_A3": 15.6}, "guest_to_neighbours_A": {"Mo": [2.73, 2.73, 2.73, 2.73, 2.73, 2.74, 2.74, 2.74, 3.09, 3.09, 3.1, 3.1, 3.1, 3.1]}, "guest_Voronoi_volume_A3": 15.5, "largest_move_of_the_host_A": 0.06, "guest_Bader_charge_e": -0.45, "guest_Hirshfeld_moment_muB": 0.0}, "PBEsol": {"guest_Hirshfeld_moment_muB": 0.0}, "RPBE": {"guest_Hirshfeld_moment_muB": 0.0}}], "at_the_interface": [{"form": "in place of Mo, 1.0 Å from the plane, towards the Ta (the roomiest site)", "r²SCAN": {"site_without_the_guest": {"neighbours": "4 Mo at a mean 2.96 Å and 7 Ta at a mean 2.81 Å", "Voronoi_volume_A3": 16.6}, "guest_off_that_site_A": 0.51, "guest_to_neighbours_A": {"Mo": [2.48, 2.52, 2.9, 2.91], "Ta": [2.58, 2.66, 2.66, 2.72, 2.72, 3.01, 3.07]}, "guest_Voronoi_volume_A3": 14.6, "largest_move_of_the_host_A": 0.42, "guest_Bader_charge_e": -1.03, "guest_Hirshfeld_moment_muB": 0.0, "segregation_energy_eV": -1.29}, "PBEsol": {"guest_Hirshfeld_moment_muB": 0.0}, "RPBE": {"guest_Hirshfeld_moment_muB": 0.0}}, {"form": "in place of Mo, 1.3 Å from the plane", "r²SCAN": {"site_without_the_guest": {"neighbours": "11 Mo at a mean 2.92 Å and 3 Ta at a mean 2.94 Å", "Voronoi_volume_A3": 15.8}, "guest_to_neighbours_A": {"Mo": [2.71, 2.72, 2.72, 2.73, 2.73, 2.73, 3.08, 3.1, 3.11, 3.12, 3.12], "Ta": [2.71, 2.76, 3.27]}, "guest_Voronoi_volume_A3": 15.5, "largest_move_of_the_host_A": 0.06, "guest_Bader_charge_e": -0.54, "guest_Hirshfeld_moment_muB": 0.38, "segregation_energy_eV": 0.09}}, {"form": "in place of Mo, 3.5 Å from the plane", "r²SCAN": {"site_without_the_guest": {"neighbours": "14 Mo at a mean 2.90 Å", "Voronoi_volume_A3": 15.5}, "guest_to_neighbours_A": {"Mo": [2.68, 2.69, 2.72, 2.72, 2.73, 2.73, 2.74, 2.75, 3.05, 3.05, 3.1, 3.1, 3.1, 3.14]}, "guest_Voronoi_volume_A3": 15.3, "largest_move_of_the_host_A": 0.06, "guest_Bader_charge_e": -0.45, "guest_Hirshfeld_moment_muB": 0.0, "segregation_energy_eV": 0.13}}, {"form": "in place of Mo, 3.5 Å from the plane (the tightest site)", "r²SCAN": {"site_without_the_guest": {"neighbours": "14 Mo at a mean 2.91 Å", "Voronoi_volume_A3": 15.6}, "guest_to_neighbours_A": {"Mo": [2.7, 2.71, 2.72, 2.72, 2.72, 2.73, 2.74, 2.74, 3.08, 3.09, 3.1, 3.1, 3.1, 3.14]}, "guest_Voronoi_volume_A3": 15.4, "largest_move_of_the_host_A": 0.06, "guest_Bader_charge_e": -0.45, "guest_Hirshfeld_moment_muB": 0.3, "segregation_energy_eV": 0.21}}], "lowest_form": {"segregation_energy_eV": {"r²SCAN": -1.29, "PBEsol": -1.21, "RPBE": -1.17}, "agreement": "The methods agree on the sign. In r²SCAN, PBEsol and RPBE the interface binds the guest. They span 0.12 eV, or 9% of the largest."}, "cohesion": {"method": "The cell is parted between its two materials by 13 Å of vacuum, with a dipole correction, and relaxed. The change in the work of separation is the guest's energy on the faces less that in its lowest form at the interface (Rice and Wang's measure), so a positive one strengthens it and a negative one embrittles it. This is ideal brittle parting, with no plasticity, and it matters only as far as the guest gathers there. r²SCAN relaxed 2 of the potential's forms on the faces. The two materials stay joined at the cell's second interface.", "lab_check": "This sort missed its lab check, of the sign of a guest's effect on adhesion. With the guest in the lowest form that counted on either face, r²SCAN (in some cases r²SCAN+rVV10) had the right sign in 12 of 13 cases where it lowers a measured adhesion, and in 6 of 11 where it raises one (3 of 11 before we found values on oxides' faces unsound, and stopped counting them). With the guest kept on the wire's face those were 9 of 13 and 9 of 11. Most of the measurements are loose, and a bare face can be far more reactive than a real one.", "doubts": ["Some of these results are doubtful; see the notes after them."], "with_the_guest_on_the_face_of_the_wire": {"form": "in place of Mo, in the outermost plane of the face of Mo, which is only of adatoms", "r²SCAN": {"site_without_the_guest": {"neighbours": "4 Mo at a mean 2.58 Å"}, "guest_to_neighbours_A": {"Mo": [2.38, 2.38, 2.77, 2.78]}, "largest_move_of_the_host_A": 0.06, "guest_Bader_charge_e": -0.41, "guest_Hirshfeld_moment_muB": 0.0, "change_in_work_function_eV": 0.42, "segregation_energy_eV": -1.66}, "PBEsol": {"guest_Hirshfeld_moment_muB": 0.0}, "RPBE": {"guest_Hirshfeld_moment_muB": 0.0}, "change_in_work_of_separation_eV_per_guest": {"r²SCAN": -0.37, "PBEsol": -0.48, "RPBE": -0.45}, "at_this_coverage": {"r²SCAN": {"J_m2": -0.09, "percent_of_the_clean_work": -1.8}}, "agreement": "The methods agree on the sign. In r²SCAN, PBEsol and RPBE it lowers the work of this parting, which isn't the easiest. They span 0.11 eV, or 23% of the largest."}, "with_the_guest_on_the_face_of_the_other_material": {"form": "1.7 Å beyond the outermost plane of the face of Ta, with one Mo site left empty on the other face", "r²SCAN": {"site_without_the_guest": {"neighbours": "4 Mo at a mean 2.58 Å"}, "guest_to_neighbours_A": {"Ta": [2.43, 2.43, 2.81, 2.81]}, "largest_move_of_the_host_A": 0.12, "guest_Bader_charge_e": -0.69, "guest_Hirshfeld_moment_muB": 0.0, "change_in_work_function_eV": -0.29, "segregation_energy_eV": -2.18}, "PBEsol": {"guest_Hirshfeld_moment_muB": 0.0}, "RPBE": {"guest_Hirshfeld_moment_muB": 0.0}, "change_in_work_of_separation_eV_per_guest": {"r²SCAN": -0.88, "PBEsol": -0.87, "RPBE": -0.92}, "at_this_coverage": {"r²SCAN": {"J_m2": -0.22, "percent_of_the_clean_work": -4.2}}, "agreement": "The methods agree on the sign. In r²SCAN, PBEsol and RPBE it lowers the work of separation of the interface. They span 0.05 eV, or 5% of the largest."}, "notes_on_the_results": {"doubts": ["The site that is left empty held a loosely bound atom. The value with the guest on the Ta includes that gain, while those of guests that leave no site empty don't."]}}, "structure": {"about": "The lowest form at the interface, relaxed in r²SCAN, in Å, from the guest outwards. The interface is normal to z.", "cell": [[8.186, 0.0, 0.0], [-2.729, 7.718, 0.0], [-0.627, 1.257, 22.919]], "atoms": "Ni 0.00 0.00 0.00; Mo 0.90 1.27 -1.93; Mo -0.95 -1.34 -1.90; Ta 0.13 0.18 2.57; Ta 2.62 -0.06 0.43; Ta -0.94 2.45 0.43; Ta 0.99 -2.49 0.46; Ta -2.68 0.10 0.46; Mo 1.79 -1.32 -1.87; Mo -1.85 1.25 -1.86; Ta -1.72 -2.43 0.49; Ta 1.75 2.47 0.49; Mo -0.05 -0.06 -4.09; Ta -2.67 -0.88 2.99; Ta 0.04 -2.83 2.98; Mo 3.60 1.25 -1.85; Mo -0.03 -3.88 -1.85; Ta 0.13 3.18 2.91; Ta 2.97 1.20 2.91; Ta -2.45 1.99 2.95; Ta 2.70 -1.65 2.96; Ta 3.73 -2.62 0.49; Ta -3.72 2.65 0.49; Mo 2.68 -0.07 -4.08; Mo -0.96 2.51 -4.08; Mo 0.86 -2.64 -4.08; Mo -2.79 -0.07 -4.08; Mo 4.53 -1.32 -1.85; Mo 2.70 -3.91 -1.86; Mo 1.77 2.51 -4.10; Mo -1.88 -2.65 -4.09; Ta -1.13 1.16 5.17; Ta 1.50 -0.71 5.17; Ta -1.20 -1.71 5.22; Ta 1.54 2.18 5.20; Mo 3.58 -2.64 -4.07; Mo -3.68 2.50 -4.07; Mo 0.84 1.20 -6.31; Ta -3.92 0.26 5.22; Mo -0.98 -1.38 -6.31; Mo 1.75 -1.38 -6.31; Mo -1.89 1.20 -6.31; Ta -1.21 4.08 5.21; Mo 5.43 -3.89 -1.86; Ta 4.22 -2.64 5.23; Ta -3.93 3.12 5.21; Ta -5.37 4.01 2.88; Mo 3.57 1.19 -6.31; Mo -0.07 -3.95 -6.31; Ta 0.34 0.20 7.48; Mo 4.48 -1.38 -6.31; Mo 2.66 -3.95 -6.31; Ta -2.44 -0.58 7.50; Ta 0.13 -2.69 7.50; Ta 0.15 3.08 7.50; Ta 2.99 1.37 7.50; Ta 2.94 -1.64 7.49; Ta -2.52 2.22 7.53; Mo -0.10 -0.12 -8.54; Mo -1.00 2.45 -8.54; Mo 2.64 -0.12 -8.55; Mo -2.82 -0.12 -8.54; Mo 0.82 -2.70 -8.54; Mo 1.73 2.45 -8.55; Mo -1.91 -2.69 -8.55; Mo 5.39 -3.95 -6.31; Mo -3.73 2.45 -8.55; Mo 3.55 -2.70 -8.55; Mo -0.84 1.12 9.86; Mo 0.13 -1.43 9.93; Ta -5.38 4.24 7.48; Mo 1.89 1.06 9.93; Mo -2.57 -1.57 9.93; Mo -3.52 1.03 9.90; Mo 2.87 -1.49 10.08; Mo 1.12 3.65 9.93; Mo -1.65 3.67 9.90; Mo 0.79 1.15 -10.76; Mo -1.03 -1.43 -10.76; Mo 1.67 -1.40 -10.77; Mo -1.93 1.14 -10.79; Mo -4.33 3.59 9.86; Mo 3.54 1.13 -10.76; Mo -0.10 -4.01 -10.76; Mo 4.43 -1.44 -10.77; Mo 2.62 -4.01 -10.76; Mo 5.38 -4.03 -10.77"}, "notes_on_the_results": {"doubts": ["One added Mo atom has entered the first layer of Ta, so this interface isn't quite sharp, and further mixing wasn't tried."]}, "run_times": ["relaxations with the learned potential PET-MAD, which propose the guest's sites, 3 runs (87 to 128 atoms): 63 to 167 s each on 16 vCPUs (AMD EPYC, Intel Xeon).", "r²SCAN relaxation, 5 runs (87 to 128 atoms): 139 to 1,526 s each on 8 vCPUs (AMD EPYC, AMD EPYC 9755, Intel Xeon).", "r²SCAN relaxation, in which at least one calculation stopped for want of memory, 11 runs: 295 to 949 s each on 8 vCPUs (AMD EPYC, Intel Xeon).", "r²SCAN relaxation (128 atoms): 18 s on one H200.", "r²SCAN relaxation, 3 runs (87 to 129 atoms): 16 to 43 s each on one H100.", "r²SCAN single point, with a search for lower electronic states, in the DFT code, 10 runs (87 to 128 atoms): 27 to 80 s each on one H100.", "r²SCAN single point, with a search for lower electronic states, in the DFT code (128 atoms): 38 s on one H200.", "PBEsol stresses of the perfect crystal, for its lattice, in the DFT code (1 atoms): 5 s on 16 vCPUs (AMD EPYC).", "PBEsol single point, with a search for lower electronic states, in the DFT code (128 atoms): 30 s on one H200.", "PBEsol single point, with a search for lower electronic states, in the DFT code (128 atoms): 22 s on one H100.", "RPBE stresses of the perfect crystal, for its lattice, in the DFT code (1 atoms): 4 s on 16 vCPUs (AMD EPYC).", "RPBE single point, with a search for lower electronic states, in the DFT code, 2 runs (128 atoms): 15 to 21 s each on one H200.", "r²SCAN relaxation, 7 runs (87 atoms): 457 to 1,044 s each on 16 vCPUs (AMD EPYC, Intel Xeon).", "r²SCAN single point, with a search for lower electronic states, in the DFT code (87 atoms): 1,426 s on 8 vCPUs (AMD EPYC).", "PBEsol single point, with a search for lower electronic states, in the DFT code, 5 runs (87 atoms): 414 to 1,650 s each on 8 vCPUs (AMD EPYC, Intel Xeon).", "RPBE single point, with a search for lower electronic states, in the DFT code, 5 runs (87 atoms): 472 to 1,160 s each on 8 vCPUs (AMD EPYC 9755, Intel Xeon)."]}